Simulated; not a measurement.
{"formula": "NaNpO2(OH)2", "space_group": "P2_12_12_1", "property": "relaxed structure and formation energy", "method": {"name": "r²SCAN", "program": "dft", "known_error": "On compounds of Pa to Cm in our tests, with or without rVV10, it missed over 50 measured formation enthalpies by 0.07 to 0.08 eV per atom and 147 volumes by 2.2% on average."}, "notes": ["The values with spin–orbit coupling rest on a further run, with no atom moved and the spins started along c. All the others leave it out. With Pa to Cm we haven't tested the coupling's effect on the formation energy against measurement, and it can differ much between functionals and between programs.", "The hull is built from a list of measured and predicted phases of these elements, in the same method. Most of those were relaxed by a learned potential and then loosely by DFT, which in a few left the potential's cell as it was.", "In our tests the cohesive energies of Th to Cm missed by up to 1 eV per atom.", "The formation energy leaves out zero-point energy, which matters with so much hydrogen.", "A label such as O1 counts that element's sites, in the structure's order.", "The formation energy is relative to bcc Na, α-Np, O₂ molecules and H₂ molecules.", "Our list of phases has no other structure of this formula, so none was compared.", "A partly filled 5f shell has several states in r²SCAN, and a calculation can end in one that is up to 0.1 eV per atom above the lowest, with another gap and another ranking of the magnetic orders.", "The moments on neptunium are the spins alone, without the orbital moment, which opposes the spin and is usually as large or larger. The real moments on neptunium, and their order, may be quite different, or they may vanish.", "Neptunium has no stable isotope, so this crystal is radioactive.", "With spin–orbit coupling a gap in r²SCAN is usually too narrow, so it needn't be nearer the real one than the gap without.", "r²SCAN can choose the wrong magnetic order, or give one to a crystal that really has none."], "caution": "Some of these results are doubtful; see the notes after them.", "values": {"formation_energy_eV_per_atom": -2.256, "energy_above_hull_meV_per_atom": 0, "cohesive_energy_eV_per_atom": 4.94, "band_gap_eV": 1.78, "gap_is_direct": false, "least_direct_gap_eV": 1.82, "density_g_per_cm3": 6.03, "volume_Å3_per_atom": 11.22, "magnetic_order": "ferromagnetic", "kind_of_order_is_decided_in_this_method": false, "net_moment_μB_per_formula_unit": 2.0, "formation_energy_with_spin_orbit_eV_per_atom": -2.267, "band_gap_with_spin_orbit_eV": 1.63, "dimensions_of_bonding": 3, "is_polar": false, "nearest_neighbours_Å": {"O–H": 0.97, "Np–O": 1.87, "Na–O": 2.32}, "neighbours": {"Na": "6 O (5 at 2.32 to 2.58 and 1 at 3.11 Å) [1 more O at 3.22 Å]", "Np": "7 O (2 at 1.87 to 1.89 and 5 at 2.38 to 2.52 Å, the nearest two 177° apart) [distorted NpO₇ pentagonal bipyramid]", "O1 and O2": "1 H at 0.97 Å, 2 Np at 2.38 to 2.42 Å and 1 Na at 2.37 to 2.58 Å", "O3": "1 H at 1.79 Å (bonded to another atom), 1 Np at 1.87 Å and 2 Na at 2.32 and 2.34 Å", "O4": "2 Np at 1.89 and 2.52 Å and 2 Na at 2.50 and 3.11 Å", "H1": "1 O at 0.97 Å, facing 1 O at 1.79 Å (O–H···O 172°)", "H2": "1 O at 0.97 Å, facing 1 O at 2.08 Å (O–H···O 170°)"}, "shortest_distances_of_other_pairs_Å": {"Na–Np": 3.45, "Np–Np": 3.95}, "lowest_mixture_of_other_formulas": [{"formula": "Na2NpO4", "space_group": "Pbam", "share_of_atoms": 0.438, "formation_energy_eV_per_atom": -2.678, "structure_is_by_analogy": true}, {"formula": "H2O", "space_group": "Cmc2_1", "share_of_atoms": 0.375, "formation_energy_eV_per_atom": -1.045, "structure_is_from": "the Materials Project"}, {"formula": "NpO2", "space_group": "Fm-3m", "share_of_atoms": 0.188, "formation_energy_eV_per_atom": -3.689, "structure_is_from": "the Materials Project"}], "energy_above_that_mixture_meV_per_atom": -1}, "measured": ["Measured at 298 K: a = 5.890 Å, b = 7.630 Å and c = 8.154 Å (Almond et al., Chemistry of Materials, 2006; COD 4001285). The relaxed volume is 2.0% smaller. In the measured cell, the relaxed fractional coordinates put the farthest atom 0.38 Å from its measured place. One Na atom's 6 nearest O in the measured crystal lie at a mean of 2.54 Å, and in the relaxed one the same atoms lie at a mean of 2.66 Å. Either the calculation or the measurement may be at fault, since published coordinates are often much less sure than the cell.", "Measured: volume 11.45 Å³/atom (298 K, diffraction)."], "structure": {"cell": {"a": 6.079, "b": 7.58, "c": 7.794}, "sites": [["Na", "4a", 0.0422, 0.0616, 0.1747], ["Np", "4a", 0.0282, 0.2355, 0.6816], ["O", "4a", 0.0488, 0.9321, 0.5871], ["O", "4a", 0.1133, 0.5372, 0.6032], ["O", "4a", 0.1925, 0.798, 0.278], ["O", "4a", 0.26, 0.7706, 0.904], ["H", "4a", 0.1135, 0.8883, 0.481], ["H", "4a", 0.2566, 0.5583, 0.5516]], "relaxed_in": "r²SCAN", "before_relaxation": {"source": "a measured one from the Crystallography Open Database", "space_group": "P2_12_12_1", "cell": {"a": 5.89, "b": 7.63, "c": 8.154}, "sites": [["Na", "4a", 0.0038, 0.0278, 0.1673], ["Np", "4a", 0.0382, 0.2359, 0.6851], ["O", "4a", 0.0888, 0.9337, 0.6093], ["O", "4a", 0.1434, 0.5383, 0.626], ["O", "4a", 0.1864, 0.7909, 0.2988], ["O", "4a", 0.241, 0.7626, 0.9277], ["H", "4a", 0.122, 0.882, 0.527], ["H", "4a", 0.242, 0.565, 0.575]]}}, "notes_on_the_results": {"notes": ["DFT reaches this structure both by itself and after a learned potential has taken the relaxation's first steps. No distortion of lower symmetry was looked for, except any that an order of spins or orbitals brings, so the crystal may be unstable against one.", "Through its 6 O, Na shares edges with 2 Na and 3 Np, and corners with 4 Np. Through its 7 O, Np shares edges with 3 Na and 2 Np, and corners with 4 Na and 2 Np.", "The magnetic order is undecided, since the lowest states are too close to rank with confidence.", "The gap depends on the order: in r²SCAN and on the same k-points, another state, with opposed spins and no net moment, has a gap that is 0.13 eV wider.", "The band gap is indirect, from the zone-boundary point k = (0, 0.5, 0) to Γ. Both edges of the gap belong to the majority spin. The least direct gap within one spin lies at a point near k = (0, 0.36, 0). r²SCAN puts the filled 5f levels of neptunium too high and the empty ones too low, so the real gap may be much wider than r²SCAN's, as it was by 1.5 to 2 eV in our tests of three dioxides. Here k is in the reciprocal axes of the conventional cell."]}, "run_times": {"relaxation_and_ground_state": ["The learned potential PET-OMat, first guess at the structure, which DFT may not use (32 atoms): 9 s on 4 vCPUs (Intel Xeon).", "r²SCAN single point, 4 runs (32 atoms): from 55 s (36 k-points, light settings) to 3.3 min (24 k-points, spin-polarised) on 4 vCPUs (AMD EPYC), summing to 8.7 min.", "r²SCAN single point, 28 runs (spin-polarised): from 34 s (32 atoms, 36 k-points, light settings) to 5.5 min (64 atoms, 16 k-points, light settings) on 16 vCPUs (AMD EPYC), summing to 53 min.", "r²SCAN relaxation, 3 runs (32 atoms, spin-polarised): from 3.7 min (16 k-points, 9 steps) to 8.9 min (24 k-points, 21 steps) on 16 vCPUs (AMD EPYC), summing to 21 min.", "r²SCAN single point with band energies, 3 runs (32 atoms, spin-polarised): from 37 s (16 k-points, bands at 18 k-points) to 1.7 min (120 k-points, bands at 56 k-points) on 16 vCPUs (AMD EPYC), summing to 3.8 min.", "r²SCAN+SOC single point with band energies, 2 runs (32 atoms, 16 k-points): 3.7 min (bands at 18 k-points) and 23 min (with a search for the band edges over many further k-points) on 16 vCPUs (AMD EPYC).", "Together these used 28 vCPU-hours."]}}